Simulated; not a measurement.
{"formula": "Ba2MgAu3In4", "space_group": "P-4m2", "property": "Bader charges", "method": {"name": "r²SCAN, with Bader's analysis of the density", "program": "our DFT code", "known_error": "In our tests on over 100 crystals, our DFT code's and VASP's mean charges of an element differed by 0.01 e in the median, and by about 0.3 e at most, in perchlorates, where our DFT code's match a calculation with all the electrons."}, "notes": ["Sites are numbered by element in the order of the structure's list, and are given only where an element's atoms differ by 0.05 e or more.", "A Bader charge is not an oxidation state: in a salt it's usually smaller, and in an alloy it also counts how the atoms share the space.", "Our own script averages the atoms' charges, and gives any maximum of the density on a bond between two like atoms of a non-metal or metalloid to those atoms.", "Electrons between the atoms, as in an electride, count as an atom's unless the density has a maximum there.", "The values leave out spin–orbit coupling."], "structure": {"cell": {"a": 4.746, "c": 11.896}, "sites": [["Ba", "2g", 0, 0.5, 0.2538], ["Mg", "1a", 0, 0, 0], ["Au", "1b", 0.5, 0.5, 0], ["Au", "2g", 0, 0.5, 0.6307], ["In", "1c", 0.5, 0.5, 0.5], ["In", "1d", 0, 0, 0.5], ["In", "2g", 0, 0.5, 0.8652]], "relaxed_in": "r²SCAN", "starting_structure": "a calculated one from the Alexandria database"}, "values": {"mean_charges_e": {"Ba": 1.29, "Mg": 1.36, "Au": -1.19, "In": -0.09}, "charges_of_unlike_sites_e": {"In1": 0.33, "In2": 0.34, "In3": -0.52}, "mean_basin_volumes_Å3": {"Ba": 27.9, "Mg": 9.2, "Au": 31.2, "In": 27.3}}, "ground_state": {"method": "r²SCAN", "program": "our DFT code", "energy_above_hull_meV_per_atom": 65, "magnetic_order": "none"}, "run_times": {"this_property": ["Our DFT code, r²SCAN single point with Bader charges (10 atoms, 384 k-points): 44 s on 4 vCPUs (AMD EPYC)."]}}